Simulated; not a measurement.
{"formula": "LaCmPo6", "space_group": "Amm2", "property": "relaxed structure and formation energy", "method": {"name": "r²SCAN+rVV10", "program": "dft", "known_error": "On compounds of Pa to Cm in our tests, with or without rVV10, it missed over 50 measured formation enthalpies by 0.07 to 0.08 eV per atom and 147 volumes by 2.2% on average."}, "notes": ["DFT took every step of the relaxation. No distortion of lower symmetry was looked for, except any that an order of spins or orbitals brings, so the crystal may be unstable against one.", "The values with spin–orbit coupling rest on a further run, with no atom moved and the spins started along c. All the others leave it out. With Pa to Cm we haven't tested the coupling's effect on the formation energy against measurement, and it can differ much between functionals and between programs.", "The hull is built from a list of measured and predicted phases of these elements, in the same method. Most of those were relaxed by a learned potential and then loosely by DFT, which in a few left the potential's cell as it was.", "In our tests the cohesive energies of Th to Cm missed by up to 1 eV per atom.", "Without spin–orbit coupling, which lowers free atoms of Tl, Pb, Bi and Po, the cohesive energy is too high.", "The density takes Po's mass number as 209.", "The density takes Cm's mass number as 247.", "The states at the Fermi level are averaged over about 0.1 eV.", "A label such as Po1 counts that element's sites, in the structure's order.", "Our list of phases has no other structure of this formula, so none was compared.", "Nearly all the compounds of Cm and Po from which the hull is built are copies of like elements' compounds, so a missing competing phase is likelier than usual."], "caution": "Some of these results are doubtful; see the notes after them.", "structure": {"cell": {"a": 4.552, "b": 4.541, "c": 26.837}, "sites": [["La", "2a", 0, 0, 0], ["Cm", "2b", 0.5, 0, 0.3391], ["Po", "2a", 0, 0, 0.2424], ["Po", "2a", 0, 0, 0.5994], ["Po", "2a", 0, 0, 0.8728], ["Po", "2b", 0.5, 0, 0.0995], ["Po", "2b", 0.5, 0, 0.4631], ["Po", "2b", 0.5, 0, 0.7426]], "relaxed_in": "r²SCAN+rVV10", "before_relaxation": {"source": "a guess, made by putting other elements into another crystal's structure, with its cell estimated from like compounds, by learned potentials and a fit to DFT's volumes", "space_group": "Amm2", "cell": {"a": 4.576, "b": 4.573, "c": 27.624}, "sites": [["La", "2a", 0, 0, 0], ["Cm", "2b", 0.5, 0, 0.3442], ["Po", "2a", 0, 0, 0.2507], ["Po", "2a", 0, 0, 0.5954], ["Po", "2a", 0, 0, 0.8784], ["Po", "2b", 0.5, 0, 0.0954], ["Po", "2b", 0.5, 0, 0.465], ["Po", "2b", 0.5, 0, 0.7507]]}}, "values": {"formation_energy_eV_per_atom": -0.941, "energy_above_hull_meV_per_atom": 2, "cohesive_energy_eV_per_atom": 3.82, "band_gap_eV": 0.0, "states_at_fermi_level_per_eV_per_atom": 0.24, "unenhanced_sommerfeld_coefficient_mJ_per_K2_per_mol_of_atoms": 0.57, "density_g_per_cm3": 9.82, "volume_Å3_per_atom": 34.67, "magnetic_order": "antiferromagnetic", "kind_of_order_is_decided_in_this_method": false, "net_moment_μB_per_formula_unit": 0.0, "formation_energy_with_spin_orbit_eV_per_atom": -0.858, "band_gap_with_spin_orbit_eV": 0.0, "states_at_fermi_level_with_spin_orbit_per_eV_per_atom": 0.28, "dimensions_of_bonding": 2, "is_polar": true, "nearest_neighbours_Å": {"Po–Po": 3.21, "Cm–Po": 3.33, "La–Po": 3.36}, "neighbours": {"La": "9 Po at 3.36 to 3.51 Å", "Cm": "9 Po at 3.33 to 3.45 Å", "Po1 and Po6": "4 Po at 3.21 Å and 2 Cm at 3.44 to 3.45 Å", "Po2 and Po4": "4 Po at 3.21 Å and 2 La at 3.50 to 3.51 Å", "Po3": "4 Cm at 3.34 Å and 1 La at 3.41 Å", "Po5": "1 Cm at 3.33 Å and 4 La at 3.36 Å"}, "lowest_mixture_of_other_formulas": [{"formula": "CmPo3", "space_group": "Cmcm", "share_of_atoms": 0.5, "formation_energy_eV_per_atom": -0.828, "structure_is_by_analogy": true}, {"formula": "LaPo3", "space_group": "Cmcm", "share_of_atoms": 0.5, "formation_energy_eV_per_atom": -1.058, "structure_is_by_analogy": true}], "energy_above_that_mixture_meV_per_atom": 2}, "notes_on_the_results": {"notes": ["The strongest bonds, judged by their lengths, form layers, and the shortest contact between those is Po–Po at 4.46 Å.", "The formation energy is relative to double hcp La, antiferromagnetic distorted double hcp Cm and simple cubic Po.", "The relaxed crystal is itself among the listed phases, one built by analogy with a form of LaNdTe₆.", "Polonium and curium have no stable isotopes, so this crystal is radioactive.", "The magnetic order is undecided, since the lowest states are too close to rank with confidence.", "r²SCAN+rVV10 can choose the wrong magnetic order in a metal."]}, "run_times": {"relaxation_and_ground_state": ["r²SCAN+rVV10 single point, 2 runs (8 atoms, spin-polarised): 1.8 min (30 k-points) and 2.1 min (120 k-points, light settings) on 4 vCPUs (AMD EPYC).", "r²SCAN+rVV10 single point, 7 runs (spin-polarised, light settings): from 43 s (16 atoms, 60 k-points) to 82 s (16 atoms, 100 k-points) on 16 vCPUs (AMD EPYC), summing to 7.8 min.", "r²SCAN+rVV10 relaxation, 3 runs (spin-polarised): from 10 min (8 atoms, 160 k-points, 17 steps) to 18 min (16 atoms, 216 k-points, 5 steps) on 16 vCPUs (AMD EPYC), summing to 45 min.", "r²SCAN+rVV10 single point with band energies (16 atoms, 216 k-points, bands at 138 k-points, spin-polarised): 11 min on 16 vCPUs (AMD EPYC).", "r²SCAN+rVV10 single point with density of states (16 atoms, 40 k-points, 320-point k-mesh for the density of states, spin-polarised): 4.1 min on 16 vCPUs (AMD EPYC).", "r²SCAN+rVV10+SOC single point with density of states (16 atoms, 40 k-points, 320-point k-mesh for the density of states): 25 min on 16 vCPUs (AMD EPYC).", "Together these used 25 vCPU-hours."]}}